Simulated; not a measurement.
{"formula": "Rb2KPbCl6", "space_group": "P2_1/c", "property": "electric field gradients and quadrupole couplings", "method": {"name": "r²SCAN+rVV10", "program": "dft", "known_error": "In our tests on 74 crystals, none a known magnet or with a U, 83 quadrupole couplings lay typically 10% from the measured ones, but small ones can be far off, and in four salts with nearly degenerate d orbitals Fe's Mössbauer splittings were mostly 1.6 to 3 times too large."}, "notes": ["The gradients are for atoms at rest. Vzz is the tensor's principal value of largest size. A coupling is the size of eQVzz/h, for the isotope's tabulated quadrupole moment Q (Stone, IAEA, INDC(NDS)-0833, 2021). A site's number counts its element's sites in the structure's order.", "Spin–orbit coupling is left out, which can move the gradients at and beside Pb. In our tests it moved some heavy elements' by next to nothing, and Bi's in Bi₂Se₃ by over half.", "We haven't compared a gradient at Pb with measurement, so the known error doesn't cover it.", "The gradients are those of the magnetic state, whose order, uneven filling of the orbitals or slight distortion can give a site a gradient or an asymmetry that the structure's symmetry forbids. Where it makes a site's atoms differ, the largest is given. An NQR line leaves out the hyperfine field of that order, which would split it.", "The remaining notes are on the crystal's structure and ground state.", "r²SCAN+rVV10 can choose the wrong magnetic order, or give one to a crystal that really has none."], "caution": "The crystal's structure or ground state is in some doubt; see the notes after the results.", "values": {"sites": {"Rb": {"Vzz_1e21_V_per_m2": -1.86, "asymmetry": 0.51, "isotope": "87Rb", "quadrupole_coupling_size_MHz": 6.02, "highest_NQR_line_MHz": 3.14}, "K": {"Vzz_1e21_V_per_m2": 0.6, "asymmetry": 0.27, "isotope": "39K", "quadrupole_coupling_size_MHz": 0.879, "highest_NQR_line_MHz": 0.444}, "Pb": {"Vzz_1e21_V_per_m2": 2.58, "asymmetry": 0.72}, "Cl1": {"Vzz_1e21_V_per_m2": 11.6, "asymmetry": 0.06, "Vzz_axis": "towards a neighbouring Pb", "isotope": "35Cl", "quadrupole_coupling_size_MHz": 22.9, "highest_NQR_line_MHz": 11.5}, "Cl2": {"Vzz_1e21_V_per_m2": 11.7, "asymmetry": 0.13, "Vzz_axis": "towards a neighbouring Pb", "isotope": "35Cl", "quadrupole_coupling_size_MHz": 23.1, "highest_NQR_line_MHz": 11.6}, "Cl3": {"Vzz_1e21_V_per_m2": 11.9, "asymmetry": 0.1, "Vzz_axis": "towards a neighbouring Pb", "isotope": "35Cl", "quadrupole_coupling_size_MHz": 23.6, "highest_NQR_line_MHz": 11.8}}}, "structure": {"cell": {"a": 7.395, "b": 8.079, "c": 13.013, "beta": 123.77}, "sites": [["Rb", "4e", 0.218, 0.0838, 0.7504], ["K", "2a", 0, 0, 0], ["Pb", "2d", 0.5, 0, 0.5], ["Cl", "4e", 0.148, 0.1756, 0.4494], ["Cl", "4e", 0.2734, 0.7123, 0.4415], ["Cl", "4e", 0.3767, 0.0358, 0.264]], "relaxed_in": "r²SCAN+rVV10", "starting_structure": "a calculated one from the Alexandria database"}, "ground_state": {"method": "r²SCAN+rVV10", "program": "dft", "energy_above_hull_meV_per_atom": 52, "magnetic_order": "antiferromagnetic", "kind_of_order_is_decided_in_this_method": false}, "notes_on_the_results": {"notes": ["By Löwdin's projections, Cl1's p orbital along the axis of Vzz holds 1.70 electrons, and the two across it 1.94 each on average; Cl2's p orbital along the axis of Vzz holds 1.71 electrons, and the two across it 1.95 each on average; Cl3's p orbital along the axis of Vzz holds 1.70 electrons, and the two across it 1.95 each on average. These counts move charge from anions to cations, so they compare only between sites with like neighbours, and to about 0.03 electron. In our tests such counts followed large changes of a gradient, but not always those of about 10%.", "The remaining notes are on the crystal's structure and ground state.", "The magnetic order is undecided, since the lowest states are too close to rank with confidence. The spins lie 7.4 Å or more apart and hardly couple, so they would be paramagnetic at all but the lowest temperatures.", "The gap depends on the order: in r²SCAN+rVV10 and on the same k-points, another state, with a net moment of 1.0 μB per formula unit, has a gap that is 0.19 eV narrower.", "The ground state's band edges weren't searched for again with spin–orbit coupling, so its gap with that may be too wide.", "In r²SCAN+rVV10, a gap as narrow as this crystal's is often half the real one, or less.", "By the formula's charges, its Pb has a partly filled s shell, so in the real crystal those ions may split into two valences, and have no moments. In our tests the lowest forms of BaBiO₃, SrBiO₃ and BiO₂ had two Bi sites and no moments."]}, "run_times": {"this_property": ["r²SCAN+rVV10 single point with electric field gradients (40 atoms, 32 k-points, spin-polarised): 1.8 min on 16 vCPUs (Intel Xeon).", "r²SCAN+rVV10 single point (40 atoms, 32 k-points, spin-polarised): 64 s on 16 vCPUs (AMD EPYC).", "Together these used 46 vCPU-minutes."]}}